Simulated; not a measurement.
{"formula": "Sc2MgAu4Ga", "space_group": "R-3m", "property": "Mössbauer parameters", "of": {"nucleus": "197Au"}, "method": {"name": "r²SCAN", "program": "dft", "known_error": "Those of linear gold(I) were 11 to 38% too small, and those of square-planar gold(III) up to 1.9 mm/s off, most of all where the measured one is near zero."}, "notes": ["Spin–orbit coupling is left out, which can move the gradients at and beside Au. In our tests it moved some heavy elements' by next to nothing, and Bi's in Bi₂Se₃ by over half.", "The line was fitted to shifts from −1.47 to +2.45 mm/s, so one outside that range may be further off."], "structure": {"cell": {"a": 4.666, "c": 22.966}, "sites": [["Sc", "6c", 0, 0, 0.2472], ["Mg", "3a", 0, 0, 0], ["Au", "6c", 0, 0, 0.1222], ["Au", "6c", 0, 0, 0.3726], ["Ga", "3b", 0, 0, 0.5]], "relaxed_in": "r²SCAN", "starting_structure": "a calculated one from the Alexandria database"}, "values": {"sites": {"Au1": {"isomer_shift_mm_per_s": null, "quadrupole_splitting_mm_per_s": -0.01, "Vzz_1e21_V_per_m2": -0.106, "asymmetry": 0, "Vzz_axis": "along c (along its bonds to Mg and Sc)"}, "Au2": {"isomer_shift_mm_per_s": null, "quadrupole_splitting_mm_per_s": -0.14, "Vzz_1e21_V_per_m2": -1.32, "asymmetry": 0, "Vzz_axis": "along c (along its bonds to Ga and Sc)"}}}, "ground_state": {"method": "r²SCAN", "program": "dft", "energy_above_hull_meV_per_atom": 70, "magnetic_order": "none"}, "notes_on_the_results": {"notes": ["The parameters are for atoms at rest. Velocities are for the γ ray of 77.3 keV. The splitting has the sign of eQVzz, for the ground level's tabulated quadrupole moment Q of +547 mb (Stone, IAEA, INDC(NDS)-0833, 2021). A site's number counts its element's sites in the structure's order.", "At Au1 the isomer shift comes out as +5.08 mm/s.", "At Au2 the isomer shift comes out as +4.94 mm/s.", "By Löwdin's projections in the DFT code, Au1's d orbitals hold 9.63 electrons, and dxy + dx²−y² − (dxz + dyz)/2 − dz² is −0.03, with z along the axis of Vzz; Au2's d orbitals hold 9.69 electrons, and dxy + dx²−y² − (dxz + dyz)/2 − dz² is +0.03, with z along the axis of Vzz. These counts move charge from anions to cations, so they compare only between sites with like neighbours, and to about 0.03 electron. A positive imbalance makes Vzz more positive, but uneven p orbitals, which aren't counted, often outweigh it.", "The isomer shift is against a source in Pt, from the density at the nucleus by a straight line that is fitted to the measured shifts of 12 sites. It misses those by nearly a fifth of their range, so the shift isn't given as a value."]}, "run_times": {"this_property": ["r²SCAN single point with electric field gradients (8 atoms, 2,916 k-points): 46 s on 4 vCPUs (Intel Xeon).", "r²SCAN single point with electric field gradients on a coarser k-mesh as a check (8 atoms, 1,372 k-points): 30 s on 4 vCPUs (Intel Xeon).", "r²SCAN single point (8 atoms, 784 k-points): 22 s on 4 vCPUs (AMD EPYC).", "Together these used 6.5 vCPU-minutes."]}}